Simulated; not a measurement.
{"formula": "La4PtGa", "space_group": "P2_1/m", "property": "plasma frequency and Fermi velocity", "method": {"name": "r²SCAN", "program": "The DFT code and BoltzTraP2 26.3.1", "known_error": "In our tests on 28 metals, its plasma frequencies missed the measured ones by 13% in the median and were mostly too high, most of all in the magnets Fe and FeSn, at 1.7 and 2.6 times the measured."}, "notes": ["BoltzTraP2 interpolated the bands from 8476 irreducible k-points. The sums over the Fermi surface are at 300 K, without spin–orbit coupling. The plasma frequency is Drude's, unscreened. All electrons are taken to have one mean free path λ, which isn't calculated. Correlations that make electrons heavier are left out.", "These are the figures of the magnetic order that is given, and can change much with that order."], "caution": "The crystal's structure or ground state is in some doubt; see the notes after the results.", "values": {"plasma_frequency_eV": 2.32, "rms_fermi_velocity_1e5_m_per_s": 2.64, "resistivity_times_mean_free_path_1e-16_ohm_m2": 25.9, "lowest_plasma_frequency_eV": 2.09, "highest_plasma_frequency_eV": 2.68, "resistivity_times_mean_free_path_along_best_axis_1e-16_ohm_m2": 20.2, "resistivity_times_mean_free_path_along_worst_axis_1e-16_ohm_m2": 32.1, "spin_polarisation_of_current_percent": -2}, "structure": {"cell": {"a": 6.615, "b": 7.15, "c": 8.47, "beta": 109.15}, "sites": [["La", "2e", 0.0646, 0.25, 0.4078], ["La", "2e", 0.0833, 0.25, 0.8782], ["La", "4f", 0.4896, 0.0028, 0.2639], ["Pt", "2e", 0.7298, 0.25, 0.5584], ["Ga", "2e", 0.7167, 0.25, 0.0548]], "relaxed_in": "r²SCAN", "starting_structure": "a calculated one from the Alexandria database"}, "ground_state": {"method": "r²SCAN", "program": "dft", "energy_above_hull_meV_per_atom": 77, "magnetic_order": "ferromagnetic", "kind_of_order_is_decided_in_this_method": false}, "notes_on_the_results": {"notes": ["The plasma frequency is 2.68 eV at 9° from the normal to the ab plane, 2.14 at 9° from a and 2.09 along b, with a root mean square of 2.32.", "The resistivity times λ is 20.2 × 10⁻¹⁶ Ω m² at 7° from the normal to the ab plane, 28.4 at 7° from a and 32.1 along b, with a harmonic mean of 25.9.", "The mean plasma frequency is 1.62 eV for the majority spin and 1.65 eV for the minority spin, which add in squares. In these sums the two spins have 0.47 and 0.47 states per eV and atom, with root-mean-square velocities of 2.61 and 2.66 × 10⁵ m/s. With one relaxation time, the current's spin polarisation is 2%, in favour of the minority spin.", "The remaining notes are on the crystal's structure and ground state.", "The magnetic order is undecided, since a rougher run with opposed spins, which are slight within the atomic spheres, ended near or below parallel spins and wasn't followed up. DFT often gives a metal weak moments that the real one lacks, so this one's may not be real."]}, "run_times": {"this_property": ["r²SCAN single point with band energies, 28 runs (12 atoms, 240 k-points, spin-polarised): from 84 s (bands at 66 k-points) to 4.1 min (bands at 632 k-points) on 16 vCPUs, summing to 66 min.", "BoltzTraP2, band interpolation and Boltzmann transport, 5 runs (12 atoms, 20 bands): from 4 s (158 irreducible k-points) to 56 s (3,160 irreducible k-points) on 4 vCPUs (Intel Xeon), summing to 80 s.", "BoltzTraP2, band interpolation and Boltzmann transport (12 atoms, 20 bands, 8,476 irreducible k-points): 4.2 min on 32 vCPUs (AMD EPYC).", "Together these used 20 vCPU-hours."]}}